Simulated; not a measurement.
{"formula": "Ca2Al2Ge3", "space_group": "C2/m", "property": "Bader charges", "method": {"name": "r²SCAN, with Bader's analysis of the density", "program": "our DFT code", "known_error": "In our tests on over 100 crystals, our DFT code's and VASP's mean charges of an element differed by 0.01 e in the median, and by about 0.3 e at most, in perchlorates, where our DFT code's match a calculation with all the electrons."}, "notes": ["Sites are numbered by element in the order of the structure's list, and are given only where an element's atoms differ by 0.05 e or more.", "A Bader charge is not an oxidation state: in a salt it's usually smaller, and in an alloy it also counts how the atoms share the space.", "Our own script averages the atoms' charges, and gives any maximum of the density on a bond between two like atoms of a non-metal or metalloid to those atoms.", "Electrons between the atoms, as in an electride, count as an atom's unless the density has a maximum there."], "values": {"mean_charges_e": {"Ca": 1.4, "Al": 1.65, "Ge": -2.03}, "charges_of_unlike_sites_e": {"Al1": 1.69, "Al2": 1.6, "Ge1": -2.39, "Ge2": -2.26, "Ge3": -1.44}, "mean_basin_volumes_Å3": {"Ca": 14.6, "Al": 9.9, "Ge": 36.6}}, "structure": {"cell": {"a": 15.985, "b": 4.103, "c": 11.863, "beta": 125.33}, "sites": [["Ca", "4i", 0.1143, 0, 0.459], ["Ca", "4i", 0.2321, 0, 0.8361], ["Al", "4i", 0.0842, 0, 0.1496], ["Al", "4i", 0.4647, 0, 0.1929], ["Ge", "4i", 0.1144, 0, 0.9616], ["Ge", "4i", 0.3416, 0, 0.6968], ["Ge", "4i", 0.4269, 0, 0.3789]], "relaxed_in": "r²SCAN", "starting_structure": "a calculated one from the Alexandria database"}, "ground_state": {"method": "r²SCAN", "program": "our DFT code", "energy_above_hull_meV_per_atom": 41, "magnetic_order": "none"}, "run_times": {"this_property": ["Our DFT code, r²SCAN single point with Bader charges (14 atoms, 300 k-points): 16 s on 16 vCPUs (AMD EPYC)."]}}